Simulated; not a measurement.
{"formula": "LaSb3O9", "space_group": "Cmcm", "property": "point defect", "of": {"defect": "La on Sb's site", "site": ["Sb", "4a", 0, 0, 0]}, "method": {"name": "r²SCAN supercell at one k-point, searched from several starting structures in PBEsol, corrected for its size, and set against HSE06's band edges", "program": "VASP 6.6.1, with our DFT code for the band edges and the permittivity, and pydefect 0.10.1 for the correction", "known_error": "This sort of defect wasn't checked systematically, but donors' levels deeper than 0.1 eV were 0.4 eV from measured ones on average, and anion vacancies' 0.6 eV, and localised holes were up to 0.8 eV too deep; formation energies were 0.5 eV off for Schottky and Frenkel pairs, nearly all in halides, and a like calculation of neutral oxygen vacancies was 0.8 eV off."}, "notes": ["Where La has a partly filled d or f shell, its levels are less sure, since r²SCAN misplaces such a shell.", "The remaining notes are on the crystal's structure and ground state.", "The gap in r²SCAN is typically 20 to 30% too narrow, by our tests."], "caution": "Some of these results are doubtful; see the notes after them.", "values": {"host_band_gap_eV": 3.51, "stable_charges": [0, -1, -2], "further_charges_may_be_stable": true, "transition_levels": [{"charges": "0/-1", "above_valence_band_eV": null, "below_conduction_band_eV": null}, {"charges": "-1/-2", "above_valence_band_eV": 1.25, "below_conduction_band_eV": 2.26, "kind": "hole localised at the defect"}], "formation_energy_with_fermi_level_at_valence_band_top_eV": {"0": null, "-1": 6.32, "-2": 7.57}, "formation_energy_with_fermi_level_in_mid_gap_eV": 4.06, "growth_for_these_energies": {"favours_the_defect": "most", "chemical_potentials_from_elements_at_0_K_eV": {"La": -8.49, "Sb": -2.59}, "in_equilibrium_with": ["O₂ gas at 1000 K and 1 bar", "solid LaSbO₄ from the Materials Project"]}, "opposite_growth": {"chemical_potentials_from_elements_at_0_K_eV": {"La": -9.38, "Sb": -2.3}, "in_equilibrium_with": ["O₂ gas at 1000 K and 1 bar", "solid SbO₂ from the Materials Project"], "adds_to_formation_energy_eV": 1.19}, "unpaired_electrons": {"-1": 1, "-2": 0}, "capture_of_a_carrier": {"charge_before": -1, "captures": "electron", "zero_phonon_line_eV": 2.26, "relaxation_energy_eV": 1.21, "mean_phonon_energy_meV": 50, "huang_rhys_factor": 24.2, "classical_barrier_to_nonradiative_capture_eV": 0.23, "emission_peak_if_radiative_eV": 1.05, "emission_width_at_300_K_eV": 0.67}}, "structure": {"cell": {"a": 6.556, "b": 8.894, "c": 11.816}, "sites": [["La", "4c", 0, 0.2552, 0.25], ["Sb", "4a", 0, 0, 0], ["Sb", "8f", 0, 0.3783, 0.5917], ["O", "4c", 0, 0.5607, 0.25], ["O", "8f", 0, 0.1638, 0.6151], ["O", "8f", 0, 0.3961, 0.074], ["O", "16h", 0.196, 0.112, 0.0984]], "relaxed_in": "r²SCAN", "starting_structure": "a measured one from the Crystallography Open Database"}, "ground_state": {"method": "r²SCAN", "program": "our DFT code", "energy_above_hull_meV_per_atom": 0, "magnetic_order": "none"}, "notes_on_the_results": {"notes": ["Charges from 0 to −2 were calculated, in a supercell of 104 atoms whose images lie 11.0 Å apart. There, at one mean-value k-point, away from Γ, VASP relaxed ten defect structures with PBEsol, and then, with r²SCAN, the best at each charge that the defect held. A relaxation stops, often at its first step in the second functional, once it is predicted to gain under 4 meV more in the first or 8 meV in the second, and that gain is counted. One that runs out of steps may have up to 50 meV left. The size correction (after Kumagai and Oba) uses a static permittivity of 12.7 to 19.9 by axis. Of two sites it is on the one that is lowest at a charge of −2, by 1.67 eV in PBEsol. Its other charges were started only there, and on another site its levels may differ.", "Aligned by the mean electrostatic potential, HSE06's valence-band top lies 0.87 eV below r²SCAN's, and its conduction-band bottom 0.28 eV above r²SCAN's, whose gap is 2.37 eV with the supercell's settings. These values leave out spin–orbit coupling, which hardly changes the ground state's gap. Unless it is said below, a deep level stays put while those edges move, so its depth changes by that edge's shift.", "The level (0/−1) isn't given: a further hole may well be held like the one before it, but this method can't show how deeply. At the level (−1/−2) the hole is localised on a single O (one with 2 La and 1 Sb neighbours). Its energy is taken from the orbital that it empties, in the distorted cell with that orbital filled, since r²SCAN would spread it out, and moves with the valence-band top from r²SCAN to HSE06. It isn't known whether the defect can turn positive.", "At a charge of −2, it has 6 O at 2.38 Å, where Sb had 6 O at 2.00 Å. At a charge of −1 the defect has the localised hole. 75% of its orbital is on one O, with 6% on another O nearby. The first O's bond to Sb, of 1.92 Å, lengthens by 0.07 Å, and its 2 bonds to La, of 2.32 to 2.39 Å, lengthen by between 0.16 and 0.18 Å.", "At a charge of 0 it or the atoms near it can rearrange, but the best such structure that was found misses being stable by 0.72 eV where it comes nearest: it has 6 O at 2.31 to 2.41 Å, where Sb had 6 O at 2.00 Å, and lies 0.3 Å off the site, and 2 O atoms have moved 0.8 Å off their sites, and two O have formed a bond of 1.54 Å.", "At a charge of −1 the defect can capture an electron from the conduction-band bottom, which frees 2.26 eV. The atoms then move, by 3.8 amu^½ Å in mass-weighted distance, and give 1.21 eV to phonons, so the emission peaks at 1.05 eV. Of that relaxation, 0.36 eV is the correction for the cell's size, mostly for the ions' polarisation beyond it. The motion and its forces are only those within the cell. By the forces that set off that motion, the phonons' mean energy is 50 meV, and so the Huang–Rhys factor is 24. That makes the band 0.58 eV wide at half its height in the cold, and 0.67 eV at 300 K. The two states' parabolas cross 0.23 eV up, which is the classical barrier to capture without light. Any error in HSE06's gap passes into these energies. Stiff modes rule the phonons' mean energy, so the Huang–Rhys factor is a lower bound. In our tests in GaN, this method's emission peaks were 0.15 to 0.9 eV too low.", "These further numbers aren't settled. By r²SCAN's own states, at 0, −1 and −2, without the trapped one, (0/−1) lies 0.33 eV above the valence-band top. A carrier in a wide orbital is counted from its band edge there, and moves with it from r²SCAN to HSE06. The energy of so spread a hole depends on the cell. At its one k-point, the perfect crystal's highest filled level lies 0.08 eV below the valence-band top.", "By this method a hole also traps itself in the perfect crystal, by 0.43 eV, so no more than the rest of its depth binds it to the defect.", "These numbers aren't settled, and are only for information. With the Fermi level at the valence-band top, the formation energy came out at 6.19 eV or less at a charge of 0. A bound isn't a run's energy, but that of the next charge with a weakly bound carrier added.", "O₂ is taken as no richer than at 1000 K and 1 bar, and all else is at 0 K. The supercell's shape and volume were held, and the strain around this La reaches its images, so the formation energies may be too high or too low.", "Only the nearest neighbours are listed, so longer bonds may be left out. HSE06 often makes so wide a gap too narrow, by a few tenths of an eV or, in the widest, by over 2 eV, so levels may lie further from one edge or both than is given, and one just inside the true gap may be missed. The edges' error also passes into the formation energies of charged states, and of those with a shallow or localised carrier.", "The remaining notes are on the crystal's structure and ground state.", "The crystal's relaxation began in space group P2_1/m with 26 atoms in the primitive cell, and ended within 0.03 Å of the higher symmetry of space group Cmcm."]}, "run_times": {"this_property": ["Our DFT code, r²SCAN single point (26 atoms, 24 k-points): 29 s on 4 vCPUs (Intel Xeon).", "Our DFT code, r²SCAN single point (26 atoms, 120 k-points): 14 s on 16 vCPUs (AMD EPYC).", "Our DFT code, HSE06 single point (26 atoms, 24 k-points): 1.8 min on 16 vCPUs (AMD EPYC).", "Our DFT code, r²SCAN single point with band energies (26 atoms, 72 k-points, bands at 4 k-points): 9 s on 16 vCPUs (AMD EPYC).", "Our DFT code, r²SCAN DFPT Γ-point phonons, permittivity and Born charges with their ground state (26 atoms, 48 k-points, further k-points of its own for the field's response): 2.1 min on 16 vCPUs (AMD EPYC).", "pydefect, finite-size charge corrections, 14 runs: 2 to 3 s each on 4 vCPUs, summing to 33 s.", "Its runs, timed or not, include those on the perfect crystal, and any on an element, but not those behind its hull of competing phases."]}}